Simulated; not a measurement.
{"formula": "Ca2AgIn", "space_group": "Fm-3m", "property": "plasma frequency and Fermi velocity", "method": {"name": "r²SCAN", "program": "The DFT code and BoltzTraP2 26.3.1", "known_error": "In our tests on 28 metals, its plasma frequencies missed the measured ones by 13% in the median and were mostly too high, most of all in the magnets Fe and FeSn, at 1.7 and 2.6 times the measured."}, "notes": ["BoltzTraP2 interpolated the bands from 455 irreducible k-points. The sums over the Fermi surface are at 300 K, without spin–orbit coupling. The plasma frequency is Drude's, unscreened. All electrons are taken to have one mean free path λ, which isn't calculated. Correlations that make electrons heavier are left out."], "caution": "The crystal's structure or ground state is in some doubt; see the notes after the results.", "values": {"plasma_frequency_eV": 5.53, "rms_fermi_velocity_1e5_m_per_s": 7.31, "resistivity_times_mean_free_path_1e-16_ohm_m2": 12.2}, "structure": {"cell": {"a": 7.538}, "sites": [["Ca", "8c", 0.25, 0.25, 0.25], ["Ag", "4a", 0, 0, 0], ["In", "4b", 0.5, 0.5, 0.5]], "relaxed_in": "r²SCAN", "starting_structure": "a calculated one from the Alexandria database"}, "ground_state": {"method": "r²SCAN", "program": "dft", "energy_above_hull_meV_per_atom": 30, "magnetic_order": "none"}, "notes_on_the_results": {"notes": ["On their own k-mesh, these sums have 0.59 states per eV and atom at the Fermi level.", "The remaining notes are on the crystal's structure and ground state.", "Another structure of this formula, one from Alexandria in space group P2/m, lies 10 meV per atom below the crystal."]}, "run_times": {"this_property": ["r²SCAN single point with band energies, 7 runs (4 atoms, 432 k-points): from 5 s (bands at 73 k-points) to 44 s (bands at 320 k-points) on 4 vCPUs, summing to 2.0 min.", "BoltzTraP2, band interpolation and Boltzmann transport, 4 runs (4 atoms, 3 bands): from 8 s (35 irreducible k-points) to 11 s (455 irreducible k-points) on 4 vCPUs (Intel Xeon), summing to 37 s.", "Together these used 10 vCPU-minutes."]}}